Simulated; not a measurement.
{"formula": "KPbRhO4", "space_group": "Imma", "property": "spin–orbit splittings at the band edges", "method": {"name": "r²SCAN with spin–orbit coupling", "program": "dft", "known_error": "In our tests on 11 semiconductors with no atom heavier than tellurium, r²SCAN's split-off energies were typically 5% under the measured ones (in Carrier and Wei, arXiv:cond-mat/0403409), while its gaps are usually too narrow, and its spin splittings have had only one test against measurement (Sakano et al., arXiv:1205.3005)."}, "notes": ["The bands, and so the gap, were made self-consistent with spin–orbit coupling, with no atom moved.", "The crystal has an inversion, which with time reversal keeps every level twofold, so no band's spins are split.", "Coordinates of k are in the reciprocal axes of the conventional cell."], "caution": "The crystal's structure or ground state is in some doubt; see the notes after the results.", "structure": {"cell": {"a": 6.336, "b": 7.032, "c": 9.441}, "sites": [["K", "4e", 0, 0.25, 0.6455], ["Pb", "4a", 0, 0, 0], ["Rh", "4c", 0.25, 0.25, 0.25], ["O", "8h", 0, 0.0678, 0.2381], ["O", "8i", 0.2301, 0.25, 0.0373]], "relaxed_in": "r²SCAN", "starting_structure": "a calculated one from the Alexandria database"}, "values": {"r²SCAN_gap_without_the_coupling_eV": 0.75, "r²SCAN_gap_with_the_coupling_eV": 0.74, "valence_top_at": "zone-boundary point k = (0, 0, 1)", "conduction_bottom_at": "zone-boundary point k = (0, 0, 1)", "valence_spin_splitting_meV": 0, "valence_spin_splitting_coefficient_α_eV_Å": 0, "conduction_spin_splitting_meV": 0, "conduction_spin_splitting_coefficient_α_eV_Å": 0}, "ground_state": {"method": "r²SCAN", "program": "dft", "energy_above_hull_meV_per_atom": 70, "magnetic_order": "none"}, "notes_on_the_results": {"notes": ["Without the coupling, neither edge is a threefold level that lies clear of the other bands, so no split-off energy is given.", "The remaining notes are on the crystal's structure and ground state.", "In our tests on compounds of Rh, Ir, Pd, Pt or Au with oxygen or a halogen, so narrow a gap in r²SCAN was typically 45 to 65% narrower than HSE06's, which may itself be too wide."]}, "run_times": {"this_property": ["r²SCAN+SOC single point with band energies (14 atoms, 72 k-points, with a search for the band edges over many further k-points): 26 s on 16 vCPUs (Intel Xeon)."]}}